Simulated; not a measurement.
{"formula": "Rb2TlUCl8", "space_group": "P2/m", "property": "effective masses", "method": {"name": "r²SCAN+U without spin–orbit coupling or phonons, as the bare bands' conductivity masses, averaged over each edge's carriers at 300 K", "program": "The DFT code and BoltzTraP2 26.3.1", "known_error": "We have no test on magnets or on bands as narrow as its electrons', whose masses depend strongly on the functional and the U, and whose real carriers often hop as small polarons."}, "notes": ["A carrier's mass is the harmonic mean over directions.", "The distance to the next band is the least at one k-point, among the states within 0.1 eV of the edge.", "A density-of-states mass is that of one band with both spins which would hold as many carriers.", "The moments are held in their order, which a real crystal may have lost at 300 K. Another order, even of nearly the same energy, can halve or double a heavy mass.", "Values are capped at 50 mₑ. A heavier mass is only rough, and the interpolation's noise can make it far too light.", "These masses can depend strongly on the U, and with the same U two codes differed by a quarter in one of our tests. Real carriers in such a crystal may hop as small polarons, which are left out.", "In reality an actinide's 5f bands are much changed by spin–orbit coupling and by correlation, which are left out, so the figures for any edge that is made of them are only a rough guide.", "Coordinates of k are in the reciprocal axes of the conventional cell.", "The remaining notes are on the crystal's structure and ground state.", "The ground state's moments on uranium are the spins alone, without the orbital moments that spin–orbit coupling brings. The real moments on uranium, and their order, may be quite different, or they may vanish.", "In our tests on UO₂, CeO₂ and CeF₃, the gap in r²SCAN+U was about 1 to 3 eV too narrow (against the measured gaps in Chen and Kaltsoyannis, J. Phys. Chem. C 126, 11426, 2022; Lukens et al., Chemical Science, 2023; and Itoh et al., Journal of Luminescence, 2009).", "With spin–orbit coupling a gap in r²SCAN+U is usually too narrow, so it needn't be nearer the real one than the gap without.", "r²SCAN+U can choose the wrong magnetic order, or give one to a crystal that really has none."], "caution": "Some of these results are doubtful; see the notes after them.", "values": {"electron_mass_mₑ": 32, "electron_masses_by_direction_mₑ": {"at 2° from [101]": 15, "along b": 50, "at 16° from [10−1]": "over 50"}, "electron_density_of_states_mass_mₑ": 13, "effective_density_of_conduction_states_at_300_K_per_cm3": 1.1e+21, "conduction_bottom_at": "zone-boundary point k = (0, 0, 0.5)", "distance_to_the_next_conduction_band_of_its_spin_eV": 0.0, "distance_to_the_conduction_bottom_of_the_other_spin_eV": 0.46, "hole_mass_mₑ": 2.1, "hole_masses_by_direction_mₑ": {"at 5° from [101]": 0.76, "at 9° from [10−1]": 10, "along b": "over 50"}, "hole_density_of_states_mass_mₑ": 4.2, "effective_density_of_valence_states_at_300_K_per_cm3": 2.1e+20, "valence_top_at": "zone-boundary point k = (0.5, 0.5, 0)", "distance_to_the_next_valence_band_of_its_spin_eV": 0.57, "distance_to_the_valence_top_of_the_other_spin_eV": 0.0}, "structure": {"cell": {"a": 6.078, "b": 9.667, "c": 7.835, "beta": 90.01}, "sites": [["Rb", "2i", 0, 0.2381, 0], ["Tl", "1g", 0.5, 0, 0.5], ["U", "1h", 0.5, 0.5, 0.5], ["Cl", "2m", 0.1444, 0, 0.2391], ["Cl", "2n", 0.275, 0.5, 0.2232], ["Cl", "4o", 0.2591, 0.312, 0.6235]], "relaxed_in": "r²SCAN+U (U = 1 eV on uranium)", "starting_structure": "a calculated one from the Alexandria database"}, "ground_state": {"method": "r²SCAN+U", "program": "dft", "energy_above_hull_meV_per_atom": 102, "magnetic_order": "ferromagnetic", "kind_of_order_is_decided_in_this_method": false}, "notes_on_the_results": {"notes": ["Electrons, whose edge lies at the zone-boundary point k = (0, 0, 0.5): 15.1 mₑ at 2° from [101], 49.5 along b and 150 at 16° from [10−1], with a harmonic mean of 32.3. Their density-of-states mass, that of one band with both spins which would hold as many carriers as all their valleys do, is 12.6 mₑ. At the edge's own wavevector, the next band of its spin lies 0.03 eV higher. Among the states within 0.1 eV of the edge, that vertical distance falls to zero. The other spin's edge lies about 0.46 eV higher.", "Holes, whose edge lies at the zone-boundary point k = (0.5, 0.5, 0): 0.76 mₑ at 5° from [101], 10.4 at 9° from [10−1] and 130 along b, with a harmonic mean of 2.12. Their density-of-states mass, that of one band with both spins which would hold as many carriers as all their valleys do, is 4.18 mₑ. At the edge's own wavevector, the next band of its spin lies 0.72 eV lower. Among the states within 0.1 eV of the edge, that vertical distance falls to about 0.57 eV. The other spin's edge lies at about the same level.", "The gap of these bands, 0.50 eV, is well under HSE06's, 1.40, so their edges may be other states than the real ones, or have other shapes.", "The remaining notes are on the crystal's structure and ground state.", "The crystal's relaxation moved far from the starting structure.", "The magnetic order is undecided, since the lowest states are too close to rank with confidence."]}, "run_times": {"this_property": ["r²SCAN+U single point with band energies, 5 runs (12 atoms, 90 k-points, spin-polarised): from 48 s (bands at 42 k-points) to 5.1 min (bands at 320 k-points) on 16 vCPUs (Intel Xeon), summing to 11 min.", "BoltzTraP2, band interpolation and Boltzmann transport (12 atoms, 11 bands, 531 irreducible k-points): 5 s on 4 vCPUs (AMD EPYC).", "Together these used 3.0 vCPU-hours."]}}